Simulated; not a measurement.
{"material": "amorphous SiO₂/largely crystalline HfO₂ with an oxide layer of 75% Sr and 25% Ho", "family": "dipole layers between amorphous silica and largely crystalline hafnia", "design": {"dopant": "Sr", "codopant": "Ho", "share": 25}, "added_cations_1e14_per_cm2": {"Ho": 1.81, "Sr": 5.44}, "method": "Learned potentials made this structure. NEP89 quenched the two films, and PET-MAD relaxed them, and then, with every mass set to 25 u, melted the middle of the stack at 5000 K, held it at 3200 K for 4.5 ps, cooled it to 1400 K in 9 ps and then to 100 K, and relaxed it. r²SCAN in our DFT code at 500 eV (PAW, Γ point, dipole correction) then relaxed it for up to 12 steps, towards 0.12 eV/Å. Atoms tagged 0 stayed where the potentials put them, and those tagged 2 moved as one body. The undoped stacks' and crystalline oxides' values were calculated beforehand in our DFT code, with the same PAW files. A threshold shift is the vacuum step of a blank, which is the same stack with a layer of HfO₂, less this stack's. The learned potential is poor for open 4f shells, so it melted Y in place of Ho, and only the DFT relaxation tells the two apart. There Ho is trivalent, with its 4f electrons held in the core, so their levels are left out of the gap.", "check_against_measurements": "This method missed its check: for six elements, differences between mean shifts were 0.32 V off, where 0.25 was allowed and predicting no change gives 0.44. That supports a large change's direction, and not its size. The other quantities are unchecked. No measured shift was compared for Ho. Measured with Sr alone, in other stacks: the most negative of five caps of unknown dose (Kirsch et al., Applied Physics Letters, 2008), whose shifts were 0.25 to 0.6 V in size (Sivasubramani et al., VLSI Symposium 2007).", "limits": "There is no silicon channel, gate metal or fixed charge, and the layer was put at the interface by hand. The potentials have no explicit long-range electrostatics. PET-MAD's energies favour large dipoles more than r²SCAN's do, so it probably exaggerates differences between layers. The slab's free faces can set its gap. The melt's height is fixed by an assumed volume for each oxide, which the added thickness mostly repeats.", "note": "This is one small glass. Its step scatters from glass to glass by 0.6 to 1.2 V, depending on the layer, so only the mean of many is a prediction. A state's shares are as our DFT code divides it among the atoms, and another division would give other shares.", "caution": "Some of these results are doubtful; see the notes after them.", "zero_of_the_shifts": "The blank only adds HfO₂ to HfO₂, which should shift nothing, yet its vacuum step lies 0.26 ± 0.05 V from that of the stack with no layer, for an unknown cause. So the zero of these shifts is unsure by about that much, and those from the blank were mostly more negative than the measured ones.", "threshold_shift_of_all_cells_V": {"mean": -0.954, "standard_error": 0.081, "cells": 128, "mean_from_the_stack_with_no_layer": -0.689}, "r2SCAN": {"vacuum_step_hafnia_less_silica_eV": -1.084, "slab_gap_eV": 3.717, "highest_filled_state_shares": {"Si": 0.03, "O": 0.95, "Hf": 0.0, "Sr": 0.01, "Ho": 0.0}, "lowest_empty_state_shares": {"Si": 0.01, "O": 0.44, "Hf": 0.49, "Sr": 0.04, "Ho": 0.02}, "threshold_shift_V": 0.232, "largest_force_left_eV_per_angstrom": 0.095, "dopants": {"Ho": {"effective_coordination_number": 5.22, "oxygen_bond_angstrom": 2.241, "share_of_its_oxygens_on_Si": 0.22, "share_of_its_oxygens_on_Hf": 0.78}, "Sr": {"effective_coordination_number": 5.1, "oxygen_bond_angstrom": 2.528, "share_of_its_oxygens_on_Si": 0.71, "share_of_its_oxygens_on_Hf": 0.38}}, "Si_O_Si_bridges": 42, "oxygens_on_one_Si": 12, "O_O_bonds": 0}, "structure_from_the_learned_potentials": {"cell_angstrom": [10.5, 10.5, 29.0], "elements": "Si O Si O O O O O O Si O O O O Si Si O Si O Si O O O O Si O Si Si O O Si O O Si Si Si O O O Si O Si O O O Si Si Si Si O O O O O O O O O O O Si Si O O Si O O Si O O O O O O O Hf Hf O O Hf O O O Hf O O Hf O Hf O O Hf O Hf O O Hf Hf O O Hf O O Hf O O O O Hf Hf Hf O O O O O Hf O Hf O O O O O O O O Hf Hf O O O Hf Hf Hf O O O O O O Hf Hf O Sr O O Ho O O Sr O O O O Sr O Sr Sr Sr Ho", "tags": "00010100001101010001111001111001111101100101001000011001000111011110001111212111112121212121211111221211212122221112212222211211122122121222122211111111111111111", "positions_angstrom": [[9.522, 5.212, 6.395], [1.116, 10.161, 7.605], [8.882, 2.516, 6.388], [2.111, 9.58, 11.733], [2.77, 6.05, 5.562], [8.3, 3.087, 12.395], [8.828, 3.955, 5.611], [6.67, 3.954, 8.961], [2.35, 8.626, 5.68], [1.227, 9.735, 6.016], [0.006, 5.246, 14.637], [9.488, 5.435, 12.364], [7.623, 1.512, 6.121], [5.98, 8.498, 12.473], [9.323, 7.994, 6.334], [3.398, 4.369, 9.12], [2.025, 3.406, 5.3], [4.542, 7.228, 8.845], [2.175, 1.933, 7.35], [2.979, 0.226, 11.055], [8.464, 0.876, 10.88], [0.796, 1.818, 9.556], [2.516, 1.751, 11.543], [5.944, 7.46, 8.027], [6.15, 8.318, 6.647], [4.547, 10.491, 11.386], [10.021, 6.431, 13.609], [9.628, 7.625, 9.492], [2.846, 0.283, 9.419], [8.635, 5.38, 7.762], [1.447, 2.0, 5.893], [6.689, 9.626, 10.144], [6.287, 2.218, 10.926], [5.485, 9.193, 11.133], [9.448, 3.983, 11.675], [1.482, 2.719, 10.746], [1.71, 0.561, 5.172], [4.308, 3.093, 9.44], [2.781, 5.202, 14.295], [3.375, 7.465, 6.13], [9.518, 6.581, 5.552], [7.485, 1.718, 11.939], [7.717, 8.217, 6.227], [4.164, 5.765, 9.537], [3.365, 7.484, 7.756], [2.111, 4.739, 6.276], [1.452, 4.695, 15.161], [8.258, 4.146, 8.738], [6.875, 0.624, 7.287], [3.033, 4.495, 7.572], [9.944, 7.774, 7.84], [7.14, 0.933, 13.279], [0.363, 3.21, 11.794], [5.924, 9.937, 6.739], [8.842, 2.826, 7.986], [9.422, 9.269, 9.95], [4.935, 7.755, 5.675], [0.576, 4.932, 6.774], [10.242, 9.147, 5.646], [4.546, 8.126, 10.212], [8.14, 10.206, 9.753], [5.842, 2.639, 9.434], [5.98, 1.523, 8.279], [0.478, 7.32, 10.312], [4.407, 4.875, 14.755], [9.033, 4.176, 10.142], [8.296, 6.946, 10.038], [1.67, 0.915, 8.503], [10.326, 1.927, 6.016], [8.086, 10.448, 8.132], [2.139, 4.115, 10.14], [5.362, 5.324, 13.578], [6.668, 1.182, 18.152], [0.84, 7.324, 13.342], [1.431, 4.719, 23.823], [1.336, 10.324, 18.254], [8.437, 6.164, 22.293], [3.41, 4.055, 18.554], [6.674, 9.136, 17.845], [10.114, 7.726, 19.629], [3.223, 1.303, 18.058], [1.47, 1.115, 20.045], [6.68, 2.328, 21.817], [10.248, 2.532, 19.719], [1.425, 2.276, 23.76], [0.184, 3.587, 17.995], [3.18, 3.572, 23.399], [1.408, 6.424, 20.174], [6.681, 3.578, 23.404], [4.992, 6.399, 20.057], [4.934, 9.97, 23.82], [3.072, 2.453, 19.725], [10.178, 7.571, 21.802], [3.179, 7.947, 19.713], [8.418, 1.129, 20.118], [8.406, 8.921, 19.768], [8.408, 10.336, 18.188], [4.992, 10.38, 18.126], [6.684, 10.298, 22.006], [8.437, 9.976, 23.817], [6.804, 2.41, 19.723], [3.184, 5.042, 22.008], [1.4, 8.914, 19.828], [6.736, 7.764, 19.601], [10.181, 10.298, 21.996], [6.19, 3.921, 18.572], [3.179, 2.321, 21.812], [10.094, 6.174, 18.276], [4.935, 0.913, 22.297], [10.184, 8.825, 23.386], [1.432, 0.91, 22.285], [10.173, 2.325, 21.806], [4.624, 5.792, 16.142], [10.117, 1.126, 18.259], [8.365, 6.421, 20.164], [8.433, 2.283, 23.769], [4.935, 6.161, 22.296], [10.186, 9.084, 17.978], [3.186, 8.824, 23.39], [6.695, 7.576, 21.811], [3.188, 7.57, 21.807], [3.186, 10.294, 21.999], [4.928, 4.722, 23.828], [3.128, 6.607, 18.249], [4.96, 9.001, 19.749], [1.434, 7.528, 23.755], [4.92, 1.448, 20.102], [1.483, 5.112, 18.587], [8.377, 4.996, 18.204], [8.444, 7.532, 23.768], [6.684, 5.049, 22.014], [3.13, 9.221, 17.916], [8.432, 0.917, 22.291], [1.434, 6.156, 22.289], [4.914, 5.433, 18.165], [4.927, 2.279, 23.773], [8.529, 3.662, 19.71], [4.94, 7.529, 23.766], [8.434, 4.727, 23.824], [10.183, 5.043, 22.003], [6.818, 6.387, 18.038], [6.69, 8.826, 23.396], [10.18, 3.572, 23.395], [1.435, 9.97, 23.81], [6.993, 9.381, 14.689], [8.464, 0.493, 16.218], [1.67, 5.434, 16.566], [3.106, 1.628, 15.887], [8.37, 3.73, 16.665], [4.459, 3.309, 15.254], [7.064, 6.339, 12.089], [8.754, 7.428, 13.802], [1.309, 0.454, 16.279], [1.432, 3.678, 20.132], [4.902, 0.257, 16.102], [2.396, 6.996, 11.516], [1.386, 3.082, 15.272], [6.655, 2.252, 15.718], [10.364, 9.233, 12.185], [2.744, 7.518, 16.055], [10.078, 2.173, 16.334]]}, "structure_after_r2SCAN": {"cell_angstrom": [10.5, 10.5, 29.0], "elements": "Si O Si O O O O O O Si O O O O Si Si O Si O Si O O O O Si O Si Si O O Si O O Si Si Si O O O Si O Si O O O Si Si Si Si O O O O O O O O O O O Si Si O O Si O O Si O O O O O O O Hf Hf O O Hf O O O Hf O O Hf O Hf O O Hf O Hf O O Hf Hf O O Hf O O Hf O O O O Hf Hf Hf O O O O O Hf O Hf O O O O O O O O Hf Hf O O O Hf Hf Hf O O O O O O Hf Hf O Sr O O Ho O O Sr O O O O Sr O Sr Sr Sr Ho", "tags": "00010100001101010001111001111001111101100101001000011001000111011110001111212111112121212121211111221211212122221112212222211211122122121222122211111111111111111", "positions_angstrom": [[9.522, 5.212, 6.395], [1.116, 10.161, 7.605], [8.882, 2.516, 6.388], [2.158, 9.574, 11.836], [2.77, 6.05, 5.562], [8.324, 3.038, 12.398], [8.828, 3.955, 5.611], [6.67, 3.954, 8.961], [2.35, 8.626, 5.68], [1.227, 9.735, 6.016], [-0.079, 5.033, 14.308], [9.416, 5.486, 12.172], [7.623, 1.512, 6.121], [5.866, 8.427, 12.423], [9.323, 7.994, 6.334], [3.401, 4.369, 9.116], [2.025, 3.406, 5.3], [4.542, 7.228, 8.845], [2.175, 1.933, 7.35], [2.964, 0.216, 11.072], [8.506, 0.972, 10.722], [0.81, 1.839, 9.549], [2.499, 1.745, 11.557], [5.944, 7.46, 8.027], [6.15, 8.318, 6.647], [4.547, 10.527, 11.364], [9.965, 6.378, 13.474], [9.647, 7.639, 9.481], [2.809, 0.253, 9.442], [8.635, 5.38, 7.762], [1.447, 2.0, 5.893], [6.722, 9.641, 10.193], [6.271, 2.251, 10.895], [5.458, 9.212, 11.11], [9.434, 3.97, 11.65], [1.487, 2.734, 10.747], [1.71, 0.561, 5.172], [4.289, 3.079, 9.406], [2.665, 5.05, 13.522], [3.375, 7.465, 6.13], [9.518, 6.581, 5.552], [7.504, 1.708, 11.806], [7.717, 8.217, 6.227], [4.164, 5.768, 9.526], [3.365, 7.484, 7.756], [2.111, 4.739, 6.276], [1.464, 4.548, 14.561], [8.258, 4.146, 8.738], [6.875, 0.624, 7.287], [3.033, 4.495, 7.572], [9.944, 7.774, 7.84], [7.107, 0.815, 13.036], [0.371, 3.244, 11.792], [5.924, 9.937, 6.739], [8.842, 2.826, 7.986], [9.438, 9.267, 9.988], [4.935, 7.755, 5.675], [0.576, 4.932, 6.774], [10.242, 9.147, 5.646], [4.521, 8.173, 10.162], [8.165, 10.204, 9.738], [5.827, 2.652, 9.411], [5.98, 1.523, 8.279], [0.482, 7.302, 10.303], [4.3, 4.753, 14.005], [9.031, 4.115, 10.122], [8.289, 6.962, 9.933], [1.67, 0.915, 8.503], [10.326, 1.927, 6.016], [8.086, 10.448, 8.132], [2.145, 4.13, 10.141], [5.167, 5.168, 12.752], [6.667, 1.202, 17.413], [0.837, 7.24, 13.317], [1.425, 4.73, 23.04], [1.326, 10.334, 17.498], [8.43, 6.175, 21.509], [3.436, 4.098, 17.879], [6.683, 9.161, 17.114], [10.114, 7.741, 18.854], [3.173, 1.342, 17.243], [1.467, 1.128, 19.28], [6.674, 2.339, 21.034], [10.24, 2.565, 18.954], [1.419, 2.287, 22.977], [0.138, 3.645, 17.246], [3.174, 3.582, 22.616], [1.414, 6.451, 19.403], [6.675, 3.589, 22.62], [5.002, 6.41, 19.271], [4.928, 9.981, 23.036], [3.062, 2.452, 18.942], [10.172, 7.582, 21.018], [3.178, 7.966, 18.946], [8.42, 1.152, 19.343], [8.399, 8.926, 19.045], [8.428, 10.375, 17.514], [4.966, 10.421, 17.445], [6.678, 10.309, 21.223], [8.431, 9.987, 23.034], [6.798, 2.452, 18.948], [3.178, 5.053, 21.224], [1.386, 8.93, 19.065], [6.73, 7.765, 18.822], [10.175, 10.308, 21.212], [6.166, 3.935, 17.791], [3.173, 2.332, 21.028], [10.118, 6.21, 17.482], [4.928, 0.924, 21.514], [10.178, 8.836, 22.602], [1.426, 0.921, 21.501], [10.167, 2.336, 21.022], [4.585, 5.733, 15.325], [10.142, 1.161, 17.504], [8.36, 6.416, 19.366], [8.426, 2.294, 22.986], [4.928, 6.172, 21.513], [10.159, 9.105, 17.243], [3.18, 8.834, 22.606], [6.688, 7.587, 21.027], [3.182, 7.581, 21.024], [3.18, 10.305, 21.216], [4.922, 4.733, 23.044], [3.142, 6.647, 17.477], [4.968, 9.013, 19.01], [1.428, 7.539, 22.972], [4.9, 1.431, 19.301], [1.497, 5.115, 17.861], [8.389, 5.023, 17.437], [8.438, 7.543, 22.984], [6.677, 5.06, 21.23], [3.134, 9.25, 17.201], [8.426, 0.928, 21.508], [1.427, 6.167, 21.505], [4.903, 5.448, 17.371], [4.921, 2.29, 22.99], [8.513, 3.679, 18.941], [4.933, 7.54, 22.982], [8.428, 4.738, 23.041], [10.177, 5.054, 21.22], [6.811, 6.405, 17.234], [6.683, 8.837, 22.612], [10.174, 3.583, 22.612], [1.429, 9.981, 23.027], [6.961, 9.283, 14.489], [8.51, 0.507, 15.562], [1.85, 5.346, 15.878], [3.086, 1.445, 15.048], [8.335, 3.712, 15.948], [4.366, 3.212, 14.538], [7.042, 6.355, 11.869], [8.741, 7.399, 13.695], [1.287, 0.324, 15.507], [1.424, 3.685, 19.374], [4.898, 0.187, 15.433], [2.41, 6.802, 11.441], [1.417, 2.946, 14.659], [6.598, 2.245, 15.09], [10.382, 9.223, 12.26], [2.672, 7.554, 15.293], [10.022, 2.211, 15.613]]}, "notes_on_the_results": {"known_limit": "Where our DFT code holds a lanthanide's 4f shell in the core, it uses pslibrary's PAW files with an added f projector. That projector was set by agreement with VASP, so a repeat in VASP isn't wholly independent. "}, "run_times": ["melt and quench of 2 cells with the learned potential PET-MAD, 64 runs (161 atoms): 2,515 to 6,656 s each on 4 vCPUs (AMD EPYC, Intel Xeon).", "r²SCAN relaxation in our DFT code, 128 runs (161 atoms): 128 to 1,848 s each on 16 vCPUs (AMD EPYC, Intel Xeon).", "HSE06 single point in our DFT code, 4 runs (161 atoms): 502 to 836 s each on 16 vCPUs (AMD EPYC, Intel Xeon)."]}